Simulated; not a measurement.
{"formula": "Ni3TeO6", "space_group": "R3", "property": "sound speeds, the Debye temperature, and rough estimates of the thermal conductivity", "method": {"name": "Christoffel's equation for sound, starting from the crystal as relaxed in r²SCAN", "program": "dft", "run_in": "r²SCAN", "by_quantity": ["Debye temperature, longitudinal speed of sound, transverse speed of sound: r²SCAN, from the elastic constants"], "in_general": "The elastic constants, from strained cells in the ground state's own method, give the speeds and the Debye temperature. Cahill's model gives the conductivity of a glass, and Slack's formula a rough one for the crystal, with no scattering calculated and the anharmonicity guessed from Poisson's ratio. In our test on 51 measured crystals, with r²SCAN's elastic constants, Slack's was typically off by a factor of 2.6, either way. The ground state's own program gives the stresses. Our own scripts fit the elastic constants to them, and apply the published formulas."}, "values": {"longitudinal_sound_speed_of_a_polycrystal_in_km/s": 6.84, "shear_sound_speed_of_a_polycrystal_in_km/s": 3.66, "Debye_mean_of_the_sound_speeds_in_km/s": 4.09, "highest_sound_speed_in_any_direction_in_km/s": 7.01, "lowest_sound_speed_in_any_direction_in_km/s": 3.62, "acoustic_impedance_of_a_polycrystal_in_MRayl": 43.9, "Debye_temperature_from_the_elastic_constants_in_K": 559, "least_lattice_thermal_conductivity_at_300_K_by_Cahill's_model_in_W/(m_K)": 1.33, "lattice_thermal_conductivity_at_300_K_by_Slack's_formula_in_W/(m_K)": 10.8}, "structure": {"cell": {"a": 5.101, "c": 13.764}, "sites": [["Ni", "3a", 0, 0, 0], ["Ni", "3a", 0, 0, 0.2018], ["Ni", "3a", 0, 0, 0.4935], ["Te", "3a", 0, 0, 0.6939], ["O", "9b", 0.0306, 0.6887, 0.7638], ["O", "9b", 0.0383, 0.3695, 0.2685]], "relaxed_in": "r²SCAN", "starting_structure": "a measured one from the Crystallography Open Database"}, "notes_on_the_results": {"notes": ["Sound, from the elastic constants by the DFT code's r²SCAN: in a polycrystal 6.84 km/s lengthwise and 3.66 in shear, from a bulk modulus of 186 GPa, a shear modulus of 86.1 GPa and a density of 6.42 g/cm³. Its acoustic impedance is 43.9 MRayl.", "The three waves' speeds in km/s are 7.00, 3.71 and 3.62 along a; 6.53, 3.67 and 3.67 along c. Over all directions they range from 3.62 to 7.01.", "Debye temperature: 559 K, from a mean speed of 4.09 km/s, which is over the single crystal's directions and weights the slowest waves most.", "Cahill's model gives 1.33 W/(m K) at 300 K for the conductivity that its lattice would have as a glass, which is roughly the least that it could have.", "Slack's formula gives 11 W/(m K) at 300 K, for 10 atoms in the primitive cell and a Grüneisen parameter of 1.77, which is only guessed from Poisson's ratio, 0.30. No scattering of phonons was calculated."]}, "run_times": {"this_calculation": ["r²SCAN relaxation in a fixed cell for the elastic constants, 5 runs (20 atoms, 108 k-points, spin-polarised): from 14 s (1 step) to 43 s (4 steps) on 16 vCPUs (AMD EPYC), summing to 2.7 min."]}}